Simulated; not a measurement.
{"formula": "C16H6CuN8", "space_group": "P-1", "property": "point defect", "of": {"defect": "C vacancy", "site": ["C", "2i", 0.1794, 0.2165, 0.6442]}, "method": {"name": "r²SCAN+rVV10 supercell at one k-point, searched from several starting structures in PBEsol, corrected for its size, and set against HSE06's band edges", "program": "VASP 6.6.1, with our DFT code for the band edges and the permittivity, and pydefect 0.10.1 for the correction", "known_error": "This sort of defect wasn't checked systematically, but donors' levels deeper than 0.1 eV were 0.4 eV from measured ones on average, and anion vacancies' 0.6 eV; formation energies were 0.5 eV off for Schottky and Frenkel pairs, nearly all in halides, and a like calculation of neutral oxygen vacancies was 0.8 eV off; those tests had no host whose gap r²SCAN closes."}, "notes": ["Each charge's spin was chosen at a k-point that splits degenerate levels, and in PBEsol unless another came close there, so a higher one may be the true one."], "caution": "Some of these results are doubtful; see the notes after them.", "structure": {"cell": {"a": 8.683, "b": 9.737, "c": 10.442, "alpha": 72.9, "beta": 89.74, "gamma": 64}, "sites": [["Cu", "2i", 0.2378, 0.393, 0.2396], ["C", "2i", 0.0155, 0.1968, 0.4387], ["C", "2i", 0.0595, 0.3535, 0.6716], ["C", "2i", 0.099, 0.1321, 0.0015], ["C", "2i", 0.1346, 0.1703, 0.5431], ["C", "2i", 0.1301, 0.2263, 0.0719], ["C", "2i", 0.1465, 0.7132, 0.6384], ["C", "2i", 0.1768, 0.0618, 0.4715], ["C", "2i", 0.1794, 0.2165, 0.6442], ["C", "2i", 0.1884, 0.7682, 0.7373], ["C", "2i", 0.2489, 0.8638, 0.3561], ["C", "2i", 0.268, 0.569, 0.6193], ["C", "2i", 0.2947, 0.9189, 0.4535], ["C", "2i", 0.3411, 0.12, 0.7275], ["C", "2i", 0.4176, 0.5977, 0.1058], ["C", "2i", 0.4548, 0.8296, 0.5374], ["C", "2i", 0.4899, 0.3085, 0.9333], ["N", "2i", 0.0417, 0.5343, 0.3042], ["N", "2i", 0.1583, 0.2984, 0.1303], ["N", "2i", 0.199, 0.8233, 0.2784], ["N", "2i", 0.2172, 0.8217, 0.8145], ["N", "2i", 0.3434, 0.5227, 0.1384], ["N", "2i", 0.3666, 0.4499, 0.6035], ["N", "2i", 0.4173, 0.2377, 0.3875], ["N", "2i", 0.4724, 0.0389, 0.7984], ["H", "2i", -0.0139, 0.2084, 0.9233], ["H", "2i", 0.0764, 0.039, 0.0747], ["H", "2i", 0.2134, 0.0731, 0.9564], ["H", "2i", 0.3509, 0.3888, 0.9161], ["H", "2i", 0.4703, 0.7627, 0.9595], ["H", "2i", 0.482, 0.7715, 0.1274]], "relaxed_in": "r²SCAN+rVV10", "starting_structure": "a measured one from the Crystallography Open Database"}, "values": {"stable_charges": null, "transition_levels": null, "formation_energy_with_fermi_level_at_valence_band_top_eV": null, "formation_energy_with_fermi_level_in_mid_gap_eV": null}, "ground_state": {"method": "r²SCAN+rVV10", "program": "our DFT code", "energy_above_hull_meV_per_atom": 455, "magnetic_order": "none"}, "notes_on_the_results": {"notes": ["Charges from +2 to −2 were calculated, in a supercell of 124 atoms whose images lie 9.8 Å apart. There, at one mean-value k-point, away from Γ, VASP relaxed 19 defect structures with PBEsol, and then, with r²SCAN+rVV10, the best at each charge that the defect held. A relaxation stops, often at its first step in the second functional, once it is predicted to gain under 4 meV more in the first or 8 meV in the second, and that gain is counted. One that runs out of steps may have up to 50 meV left. The size correction (after Kumagai and Oba) uses a static permittivity of 3.7 to 14.0 by axis, from our DFT code's perturbation theory with r²SCAN. That functional gives this crystal next to no gap, so the permittivity is a rough one, from a coarse k-mesh that avoids the points of high symmetry, and with the response to a field in HSE06. Of two sites it is on the one that is lowest at a charge of 0, by 0.17 eV in PBEsol. Its other charges were started only there, and on another site its levels may differ. Of the 16 sites that C has, only three were calculated.", "The band edges are HSE06's, by our DFT code, 0.2 eV apart. Aligned by the mean electrostatic potential, HSE06's valence-band top lies 0.25 eV below r²SCAN+rVV10's, and its conduction-band bottom 0.06 eV below r²SCAN+rVV10's, whose bands overlap by 0.03 eV with the supercell's settings. Since its bands meet or nearly do, r²SCAN+rVV10's edges needn't be the same states as HSE06's, so whatever rests on them is rough. Unless it is said below, a deep level stays put while those edges move, so its depth changes by that edge's shift.", "The defect's levels aren't settled, since at a charge of −2 a run didn't finish or didn't settle.", "The study goes on without counting those runs of the defect, so none of the numbers below is settled. That leaves no calculated state at a charge of −2, though one there may be stable. It may lie far lower, so any formation energy below may be far too high, and any charge beyond those that were calculated is a guess. The states that are counted give no level in the gap.", "At a charge of 0, with two unpaired electrons, its 3 nearest C (at first 1.38 to 1.41 Å away) move by 0.2 to 0.8 Å inwards, and 3 atoms have between them formed 2 C–C bonds of 1.44 Å.", "Formation energy, not settled: 0.83 eV with the Fermi level in mid-gap (0.83 eV at the valence-band top and 0.83 eV at the conduction-band bottom), with a chemical potential, counted from the element at 0 K, of 0.00 eV for C, in equilibrium with elemental C and solid C₃H₆N₆. By these energies the crystal can't form from H₂ and N₂ at 1000 K and 1 bar (−0.71 eV for H and −1.03 eV for N), so, of the growths that its competing phases allow, the one that needs the least of those gases is taken, whether or not it is the best. These energies put the crystal 452 meV per atom above its competing phases of other formulas, so it is taken as level with them, which narrows the chemical potentials' range or fixes them.", "At a charge of −2 at least one starting structure didn't settle, or rearranged the whole cell, and is left out. It didn't settle on every site, so a lower one may have been missed.", "The remaining notes are on the crystal's structure and ground state.", "Its volume ends 6% smaller than in the measured structure from which it began. The calculation leaves out thermal and zero-point expansion.", "The ground state's bands, in r²SCAN+rVV10, touch or overlap only slightly, and that functional can close a real gap."]}, "run_times": {"this_property": ["Our DFT code, r²SCAN single point, 2 runs (62 atoms): 12 s (18 k-points) and 38 s (120 k-points) on 16 vCPUs (AMD EPYC).", "Our DFT code, r²SCAN single point with band energies, 3 runs (62 atoms): from 15 s (36 k-points, bands at 4 k-points) to 79 s (64 k-points, bands at 202 k-points) on 16 vCPUs (AMD EPYC), summing to 2.1 min.", "Our DFT code, HSE06 single point with band energies, 2 runs (62 atoms, 12 k-points): 4.2 min (bands at 3 k-points) and 7.3 min (bands at 7 k-points) on 32 vCPUs (AMD EPYC).", "Our DFT code, HSE06 single point (62 atoms, 12 k-points): 3.4 min on 32 vCPUs (AMD EPYC).", "Our DFT code, r²SCAN DFPT permittivity and Born charges with their ground state, stopped by an error (62 atoms, 18 k-points): 34 min on 16 vCPUs (Intel Xeon).", "Our DFT code, HSE06 DFPT permittivity and Born charges with their ground state (62 atoms, 18 k-points): 3.6 h on 32 vCPUs (AMD EPYC).", "Our DFT code, r²SCAN DFPT Γ-point phonons with their ground state (62 atoms, 18 k-points): 12 min on 16 vCPUs (Intel Xeon).", "pydefect, finite-size charge corrections, 11 runs: 2 to 4 s each on 4 vCPUs (AMD EPYC), summing to 33 s.", "Its runs, timed or not, include those on the perfect crystal, and any on an element, but not those behind its hull of competing phases."]}}